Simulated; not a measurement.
{"film": "amorphous In–Ga–Zn oxide (In:Ga:Zn = 1:2:1)", "defect": "one added H", "method": "Plane-wave PAW DFT in VASP 6.6.1, with the potentials In_d, Ga_d_GW, Zn, O and H, at 450 eV, in a periodic amorphous cell of about 72 metal atoms, made self-consistent at the one k-point (¼, ¼, ¼). Each run begins with a rough one in PBEsol, which in a charged cell gives a BRMIX warning, as it starts from neutral atoms. Every run is a single point at a structure that r²SCAN relaxed in our DFT code, in a cell that a learned potential had quenched. A defect's structure is a minimum from a search about one site. It needn't be the lowest there, nor its charge the stable one. The cell has one defect for about 100 O, and a uniform background cancels any charge. Its O are matched to the perfect film's by the least movement, which also names any vacant site, and a distance from the defect is from the nearest of that site and its H. r²SCAN and LAK are meta-GGAs, and HSE06 is a screened hybrid. A quadrupole coupling, as NMR sees it, is C_Q = eQV_zz/h, where V_zz is the largest principal value in size of the electric field gradient at the nucleus, with the atoms at rest and no spin. η is that tensor's asymmetry, from 0 to 1, and near 1 the sign of C_Q means little. Q is 2.85783 for ²H, −25.58 for ¹⁷O, 772 for ¹¹⁵In, 107 for ⁷¹Ga and 122 for ⁶⁷Zn, in mb (Pyykkö, Mol. Phys. 116, 1328, 2018), the last good to 8%. The cores are frozen, so their polarisation is left out. The atoms described are any H, any hydroxyl's O, the nearest metal to any H on metal and, where electrons are trapped, the nearby metal or pair of metals whose spheres gain most s electrons in r²SCAN. Beside an H, those must also match the metals that hold the electrons in our DFT code. If that leaves no O or no metal, the most changed one is added, which is that within 4 Å whose 1s level the defect moves most, up or down. In, Ga and Zn count as bonded to O within 2.65, 2.35 and 2.5 Å, and to H within 2.45, 2.2 and 2.25, and H to O within 1.3.", "film's_making": "The film is modelled by 8 cubic, periodic and stoichiometric cells of 171 atoms, with no surface and no hydrogen of their own. A learned potential cooled each from a melt, at 10 K/ps from 1,900 to 700 K, at no pressure. r²SCAN relaxed the cells to zero pressure, though a cube keeps a shear stress of about 1 GPa, and aged them: it put a vacancy (neutral, and +2) or a proton at each O, or a hydride beside each metal atom, relaxed, undid that and relaxed again, and kept any form that was over 0.04 eV lower with no O–O or metal–metal bond. A wider search can still find lower ones. A sputtered or ALD film isn't made so, and its structure may differ.", "known_errors": "Against PySCF's r²SCAN with all electrons in 11 small molecules, the gradients at In, Ga and Zn were on average 10 to 12% too small with the usual potentials, and 2 to 4% with semicore ones, which free the next s and p shells. With either they were about 4% too small at O, and 3% too large at H. In four cells of amorphous InGaZnO₄, semicore potentials raised In's by 10%, Ga's by 9% and Zn's by 4%. No value here is corrected for that. In five defects' cells with the usual potentials, a cutoff of 600 eV or four k-points moved an element's in r²SCAN by under 1% on average. No larger cell was tried, and no second code has repeated a film.", "lab_check": "Against seven measured couplings of Zn, Ga and O in crystalline oxides and hydroxides, r²SCAN's median miss was 20%, which misses our bar of 15%, LAK's 20% and HSE06's 18%. r²SCAN's were 20 to 26% too small at three Ga, 43% at the one Zn, and up to 17% too large at three O. With semicore potentials, which we tried afterwards, its median miss was 18%. We found none at In or H, or in a film.", "series": "Quadrupole couplings: added H atoms in amorphous In–Ga–Zn oxide (In:Ga:Zn = 1:2:1)", "cell": {"name": "cell 6, site 119", "atoms_with_no_defect": "In18 Ga36 Zn18 O99", "side_Å": 13.02, "film's_density_g/cm³": 5.66}, "charge": "−1", "hydrogen_is": "H on metal", "atoms_within_4_Å_of_the_defect_or_described_below,_by_their_numbers_in_this_cell,_xyz_in_Å": "H 171: 0.00 0.00 0.00; Ga 39: 0.37 -0.47 -1.52; Ga 53: -0.48 0.64 1.58; O 170: 0.51 -0.80 2.25; O 95: -2.18 0.88 0.92; O 83: 0.64 1.34 -2.12; O 119: 0.57 2.20 1.24; O 165: 0.61 -2.37 -0.90; O 130: 2.56 0.38 -0.63; O 155: -1.33 -1.03 -2.15; Ga 25: 2.17 1.74 0.57; In 2: 0.47 -2.63 1.28; O 97: -1.58 -2.55 0.64; Ga 21: -1.46 -2.62 -1.20; O 134: 1.75 -0.92 -2.87; In 14: -1.09 2.23 -2.60; O 135: -0.73 1.45 3.40; Zn 55: 2.16 -0.20 3.10; Zn 64: -2.73 2.66 0.37; Zn 68: -3.55 -0.21 1.64; O 104: 3.28 0.98 1.90; In 17: 2.76 1.08 -2.62; O 146: -2.96 1.46 -2.26", "about_this_form": ["This form came from a search for H on metal, which usually isn't the lowest at this charge: in r²SCAN a hydroxyl beside a metal–metal bond is often lower."], "nuclei": [{"nucleus": "²H of atom 171", "is": "an H on metal", "neighbours_(and_how_many_O_each_metal_has)": "Ga at 1.63 Å (4 O), Ga at 1.77 Å (4 O); nearest O at 2.44 and 2.53 Å", "C_Q_MHz": {"r²SCAN": 0.102, "LAK": 0.105, "HSE06": 0.105}, "η": {"r²SCAN": 0.04, "LAK": 0.04, "HSE06": 0.04}}, {"nucleus": "¹⁷O of atom 155", "is": "the most changed O within 4 Å", "neighbours_(and_how_many_O_each_metal_has)": "Ga at 1.86 Å (5 O), Ga at 1.90 Å (4 O), Zn at 2.03 Å (5 O)", "from_the_defect_Å": 2.73, "in_the_perfect_film": "Ga at 1.85 Å (4 O), Ga at 1.86 Å (4 O), Zn at 2.07 Å (5 O)", "moved_from_there_Å": 0.08, "in_the_perfect_film_in_r²SCAN": {"C_Q_MHz": 4.55, "η": 0.3}, "C_Q_MHz": {"r²SCAN": 4.59, "LAK": 4.25, "HSE06": 4.8}, "η": {"r²SCAN": 0.19, "LAK": 0.21, "HSE06": 0.19}}, {"nucleus": "⁷¹Ga of atom 39", "is": "the nearest metal to an H on metal", "neighbours": "O at 1.90, 1.92, 1.99 and 2.01 Å; H at 1.63 Å; nearest metal Ga at 2.84 Å", "from_the_defect_Å": 1.63, "in_the_perfect_film": "O at 1.84, 1.85, 1.88 and 1.91 Å; nearest metal Zn at 2.88 Å", "moved_from_there_Å": 0.29, "in_the_perfect_film_in_r²SCAN": {"C_Q_MHz": 33.0, "η": 0.53}, "C_Q_MHz": {"r²SCAN": 14.0, "LAK": 14.1, "HSE06": 14.1}, "η": {"r²SCAN": 0.19, "LAK": 0.18, "HSE06": 0.2}}], "other_atoms_within_4_Å": {"columns": "the atom (and its neighbours), its distance from the defect in Å, C_Q in MHz in the perfect film in r²SCAN, the same here in r²SCAN, LAK and HSE06, and η here in r²SCAN", "rows": ["Ga 53 (4 O and 1 H, was 4 O) 1.77 -15.0 -17.6 -17.8 -18.9 0.40", "O 170 (InGaZn) 2.44 5.37 5.68 5.29 5.89 0.41", "O 95 (GaZn2) 2.53 4.50 5.74 5.48 5.89 0.37", "O 83 (In2Ga) 2.58 5.17 4.83 4.49 5.05 0.55", "O 119 (InGa2) 2.59 5.19 3.94 3.62 4.18 0.52", "O 165 (InGa2Zn, was InGaZn) 2.60 2.03 1.10 1.01 1.21 0.37", "O 130 (In2Ga) 2.66 3.65 3.80 3.66 3.92 0.28", "Ga 25 (4 O) 2.84 -16.8 -17.8 -17.9 -18.4 0.69", "In 2 (6 O, was 5 O) 2.96 198 -240 -238 -254 0.92", "O 97 (InGa2) 3.07 4.76 3.96 3.67 4.21 0.64", "Ga 21 (5 O, was 4 O) 3.24 27.3 20.0 20.2 20.8 0.97", "O 134 (InGa2Zn) 3.49 1.64 -2.26 -2.16 -2.35 0.31", "In 14 (4 O) 3.60 -180 -213 -210 -227 0.55", "O 135 (In2Ga2) 3.77 -2.75 -2.13 -2.05 -2.11 0.20", "Zn 55 (4 O) 3.78 26.0 24.9 25.4 25.1 0.21", "Zn 64 (5 O) 3.83 9.7 18.5 19.0 19.0 0.22", "Zn 68 (4 O) 3.91 15.2 -18.0 -18.1 -18.9 0.68", "O 104 (InGaZn2) 3.92 -1.90 -2.57 -2.36 -2.56 0.52", "In 17 (6 O) 3.96 -212 -183 -180 -193 0.47", "O 146 (InGaZn) 4.00 5.60 5.37 5.06 5.57 0.41"]}, "run_times": ["r²SCAN ground state, with core levels and field gradients, in VASP, 2 runs (171 to 172 atoms): 815 to 1,251 s each on 16 vCPUs (AMD EPYC).", "LAK ground state, with core levels and field gradients, in VASP (172 atoms): 932 s on 16 vCPUs (Intel Xeon).", "HSE06 ground state, with core levels and field gradients, in VASP (172 atoms): 3,439 s on 16 vCPUs (AMD EPYC)."]}